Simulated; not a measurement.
{"formula": "RbPb2PuO6", "space_group": "R3", "property": "Bader charges", "method": {"name": "r²SCAN+U (U = 1 eV on Pu), with Bader's analysis of the density", "program": "our DFT code", "known_error": "In our tests on over 100 crystals, our DFT code's and VASP's mean charges of an element differed by 0.01 e in the median, and by about 0.3 e at most, in perchlorates, where our DFT code's match a calculation with all the electrons."}, "notes": ["A Bader charge is not an oxidation state: in a salt it's usually smaller, and in an alloy it also counts how the atoms share the space.", "Our own script averages the atoms' charges, and gives any maximum of the density on a bond between two like atoms of a non-metal or metalloid to those atoms.", "The values leave out spin–orbit coupling.", "The remaining notes are on the crystal's structure and ground state.", "With spin–orbit coupling a gap in r²SCAN+U is usually too narrow, so it needn't be nearer the real one than the gap without.", "r²SCAN+U can choose the wrong magnetic order, or give one to a crystal that really has none."], "caution": "The crystal's structure or ground state is in some doubt; see the notes after the results.", "values": {"mean_charges_e": {"Rb": 0.86, "Pb": 1.43, "Pu": 2.71, "O": -1.07}, "mean_basin_volumes_Å3": {"Rb": 25.3, "Pb": 23.4, "Pu": 13.4, "O": 16.4}}, "structure": {"cell": {"a": 6.202, "c": 16.55}, "sites": [["Rb", "3a", 0, 0, 0], ["Pb", "3a", 0, 0, 0.2132], ["Pb", "3a", 0, 0, 0.7386], ["Pu", "3a", 0, 0, 0.5287], ["O", "9b", 0.0074, 0.2803, 0.4636], ["O", "9b", 0.098, 0.7037, 0.2701]], "relaxed_in": "r²SCAN+U (U = 1 eV on Pu)", "starting_structure": "a calculated one from the Alexandria database"}, "ground_state": {"method": "r²SCAN+U", "program": "our DFT code", "energy_above_hull_meV_per_atom": 170, "magnetic_order": "antiferromagnetic"}, "notes_on_the_results": {"notes": ["The remaining notes are on the crystal's structure and ground state.", "The ground state's moments on plutonium are the spins alone, without the orbital moments that spin–orbit coupling brings. The real moments on plutonium, and their order, may be quite different, or they may vanish."]}, "run_times": {"this_property": ["Our DFT code, r²SCAN+U single point with Bader charges (20 atoms, 108 k-points, spin-polarised): 2.2 min on 16 vCPUs (Intel Xeon)."]}}